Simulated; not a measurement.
{"material": "amorphous SiO₂/largely crystalline HfO₂ with an oxide layer of 75% Yb and 25% In", "family": "dipole layers between amorphous silica and largely crystalline hafnia", "design": {"dopant": "Yb", "codopant": "In", "share": 25}, "added_cations_1e14_per_cm2": {"In": 1.81, "Yb": 5.44}, "method": "Learned potentials made this structure. NEP89 quenched the two films, and PET-MAD relaxed them, and then, with every mass set to 25 u, melted the middle of the stack at 5000 K, held it at 3200 K for 4.5 ps, cooled it to 1400 K in 9 ps and then to 100 K, and relaxed it. r²SCAN in VASP at 420 eV (PAW, Γ point, dipole correction) then relaxed it for up to 12 steps, towards 0.12 eV/Å. Atoms tagged 0 stayed where the potentials put them, and those tagged 2 moved as one body. A threshold shift is the vacuum step of a blank, which is the same stack with a layer of HfO₂, less this stack's. The learned potential is poor for open 4f shells, so it melted Lu in place of Yb, and only the DFT relaxation tells the two apart. There Yb is trivalent, with its 4f electrons held in the core, so their levels are left out of the gap. Our DFT code has no PAW file of Eu, Gd or Yb with 4f in the core, so VASP calculated these cells. The undoped ones are our DFT code's.", "check_against_measurements": "This method missed its check: for six elements, differences between mean shifts were 0.32 V off, where 0.25 was allowed and predicting no change gives 0.44. That supports a large change's direction, and not its size. The other quantities are unchecked. No measured shift was compared for In. No measured shift was compared for Yb.", "limits": "There is no silicon channel, gate metal or fixed charge, and the layer was put at the interface by hand. The potentials have no explicit long-range electrostatics. PET-MAD's energies favour large dipoles more than r²SCAN's do, so it probably exaggerates differences between layers. The slab's free faces can set its gap. The melt's height is fixed by an assumed volume for each oxide, which the added thickness mostly repeats.", "note": "This is one small glass. Its step scatters from glass to glass by 0.6 to 1.2 V, depending on the layer, so only the mean of many is a prediction. A state's shares are of its weight inside VASP's PAW spheres, and another division would give other shares.", "zero_of_the_shifts": "The blank only adds HfO₂ to HfO₂, which should shift nothing, yet its vacuum step lies 0.26 ± 0.05 V from that of the stack with no layer, for an unknown cause. So the zero of these shifts is unsure by about that much, and those from the blank were mostly more negative than the measured ones. This layer's mean shift is negative from the blank and positive from the stack with no layer, so the calculation doesn't show which way it moves a threshold.", "threshold_shift_of_all_cells_V": {"mean": -0.165, "standard_error": 0.072, "cells": 125, "mean_from_the_stack_with_no_layer": 0.103}, "r2SCAN": {"vacuum_step_hafnia_less_silica_eV": -2.102, "slab_gap_eV": 3.452, "highest_filled_state_shares": {"O": 0.96, "Si": 0.0, "Hf": 0.0, "Yb": 0.03, "In": 0.01}, "lowest_empty_state_shares": {"O": 0.23, "Si": 0.0, "Hf": 0.76, "Yb": 0.01, "In": 0.0}, "threshold_shift_V": 0.713, "largest_force_left_eV_per_angstrom": 0.093, "dopants": {"In": {"effective_coordination_number": 4.76, "oxygen_bond_angstrom": 2.132, "share_of_its_oxygens_on_Si": 0.44, "share_of_its_oxygens_on_Hf": 0.56}, "Yb": {"effective_coordination_number": 5.05, "oxygen_bond_angstrom": 2.207, "share_of_its_oxygens_on_Si": 0.56, "share_of_its_oxygens_on_Hf": 0.48}}, "Si_O_Si_bridges": 39, "oxygens_on_one_Si": 18, "O_O_bonds": 0}, "structure_from_the_learned_potentials": {"cell_angstrom": [10.5, 10.5, 29.0], "elements": "O O O Si O O Si Si O O O O O O Si O O Si Si O O O Si O O Si Si Si Si O O O Si Si O O O O O O O O O Si O Si O O O O O O Si Si Si O Si O Si O Si O O Si O Si Si O O O O O O O Hf O O O Hf O O O Hf O O O O Hf Hf Hf O Hf Hf Hf O Hf Hf O Hf O Hf Hf O O O Hf Hf O O O O O Hf O O O Hf O O O Hf Hf O Hf O Hf Hf O O O O O O O O O Hf O O O O O O O O O Yb Yb Yb O O O O In O O Yb Yb Yb O O O O In", "tags": "00101011101100111000011000001111010101111000110011001100011111110000110021212221121112122211212111211121221221111212221222212111111222112222121211111111111111111111", "positions_angstrom": [[1.993, 1.491, 8.796], [4.124, 2.274, 7.4], [5.128, 7.752, 12.113], [9.264, 4.665, 5.875], [8.821, 9.088, 10.316], [5.684, 2.677, 5.368], [4.792, 9.631, 9.385], [1.393, 2.109, 12.045], [8.23, 1.015, 10.226], [8.797, 4.752, 7.43], [9.861, 7.033, 11.812], [8.436, 2.742, 12.247], [2.145, 7.383, 7.86], [10.11, 0.345, 8.552], [5.129, 4.146, 10.002], [0.779, 8.335, 9.996], [0.146, 1.91, 11.012], [0.971, 0.713, 7.789], [4.201, 2.12, 5.794], [4.209, 0.537, 5.432], [8.827, 8.846, 5.885], [3.063, 1.806, 11.902], [8.682, 10.318, 9.187], [0.707, 1.694, 6.506], [6.186, 9.282, 5.864], [2.077, 8.446, 6.627], [9.853, 7.606, 6.195], [4.667, 9.713, 6.252], [4.581, 1.453, 11.337], [6.274, 4.477, 16.158], [5.371, 2.88, 11.03], [3.656, 3.692, 9.45], [0.854, 7.152, 8.824], [9.055, 2.294, 10.807], [7.365, 2.613, 7.499], [1.493, 3.694, 12.362], [4.688, 10.034, 7.841], [4.006, 8.219, 9.746], [9.066, 4.756, 13.918], [0.92, 5.748, 9.562], [8.964, 6.871, 18.112], [10.065, 7.369, 7.821], [2.804, 2.816, 5.221], [7.881, 3.848, 8.416], [4.22, 0.484, 10.1], [5.938, 8.064, 15.227], [1.689, 9.894, 7.232], [1.978, 3.761, 7.498], [1.577, 6.068, 13.898], [4.899, 5.66, 10.539], [3.549, 8.567, 5.951], [7.71, 10.076, 7.888], [3.003, 8.869, 16.442], [8.108, 3.506, 13.669], [2.926, 2.761, 8.366], [8.186, 3.61, 5.202], [1.425, 3.113, 6.112], [6.255, 9.377, 9.945], [10.151, 8.484, 11.19], [10.422, 9.546, 12.374], [5.723, 4.913, 14.711], [6.827, 8.029, 16.52], [5.627, 0.594, 12.279], [4.236, 7.106, 10.905], [9.304, 6.249, 5.458], [7.235, 2.443, 5.876], [7.643, 9.903, 6.278], [7.726, 0.898, 5.586], [6.454, 4.357, 9.06], [1.22, 1.344, 13.472], [0.268, 4.088, 5.542], [0.856, 7.983, 5.643], [8.293, 4.936, 23.746], [9.502, 8.521, 20.171], [1.748, 3.183, 23.369], [2.557, 7.702, 17.508], [8.29, 1.436, 23.741], [0.277, 10.184, 21.984], [9.663, 8.433, 22.271], [1.651, 3.072, 18.834], [2.87, 6.746, 11.719], [0.275, 3.185, 21.982], [0.104, 5.427, 14.988], [8.224, 10.32, 18.14], [10.054, 4.687, 20.196], [3.0, 10.191, 21.786], [3.804, 4.887, 20.163], [1.749, 10.184, 23.372], [1.749, 6.682, 23.365], [7.0, 6.683, 23.373], [8.038, 2.329, 14.821], [0.442, 6.917, 17.776], [4.415, 8.436, 22.268], [1.711, 4.258, 20.237], [3.043, 8.436, 23.738], [10.191, 10.298, 19.046], [7.93, 7.128, 19.747], [4.934, 6.135, 18.054], [6.996, 3.183, 23.37], [0.151, 8.937, 17.687], [8.594, 3.383, 19.52], [4.339, 1.488, 16.711], [0.6, 1.435, 23.798], [0.708, 3.473, 15.1], [3.044, 4.933, 23.736], [9.663, 1.434, 22.27], [8.276, 1.511, 16.91], [5.852, 8.438, 23.798], [5.525, 3.183, 21.98], [7.118, 2.28, 18.607], [1.61, 6.088, 19.31], [10.304, 1.141, 17.357], [3.329, 10.25, 19.59], [3.002, 6.685, 21.782], [9.001, 10.33, 15.334], [5.528, 6.686, 21.983], [4.41, 1.433, 22.27], [0.602, 4.937, 23.796], [6.689, 8.566, 19.728], [8.251, 10.184, 21.787], [6.998, 10.184, 23.37], [9.661, 4.934, 22.271], [8.294, 8.434, 23.744], [5.819, 4.402, 18.078], [0.602, 8.431, 23.796], [3.536, 6.692, 19.278], [0.756, 2.922, 17.042], [9.299, 1.462, 20.136], [1.515, 0.302, 19.531], [2.435, 2.022, 16.271], [4.534, 1.831, 14.742], [8.25, 6.684, 21.788], [0.278, 6.683, 21.976], [5.851, 4.934, 23.795], [3.996, 8.448, 20.11], [5.83, 6.567, 14.498], [4.414, 4.934, 22.266], [5.849, 1.433, 23.796], [2.996, 3.18, 21.783], [3.042, 1.436, 23.746], [4.742, 1.007, 20.034], [8.247, 3.188, 21.786], [6.306, 0.85, 16.428], [5.53, 10.185, 21.977], [6.409, 9.187, 14.14], [4.479, 3.022, 17.852], [6.394, 0.921, 14.326], [2.657, 2.957, 14.32], [6.698, 9.158, 11.889], [10.134, 7.204, 15.79], [3.623, 10.09, 17.427], [9.19, 3.329, 17.576], [4.114, 4.762, 14.388], [8.755, 8.662, 16.605], [4.274, 8.25, 15.5], [7.262, 5.001, 19.466], [0.998, 5.683, 11.614], [6.943, 0.143, 19.877], [3.539, 6.786, 13.773], [8.848, 3.45, 9.68], [6.566, 4.091, 13.586], [1.975, 9.283, 15.288], [0.752, 5.118, 16.934], [0.321, 10.149, 14.308]]}, "structure_after_r2SCAN": {"cell_angstrom": [10.5, 10.5, 29.0], "elements": "O O O Si O O Si Si O O O O O O Si O O Si Si O O O Si O O Si Si Si Si O O O Si Si O O O O O O O O O Si O Si O O O O O O Si Si Si O Si O Si O Si O O Si O Si Si O O O O O O O Hf O O O Hf O O O Hf O O O O Hf Hf Hf O Hf Hf Hf O Hf Hf O Hf O Hf Hf O O O Hf Hf O O O O O Hf O O O Hf O O O Hf Hf O Hf O Hf Hf O O O O O O O O O Hf O O O O O O O O O Yb Yb Yb O O O O In O O Yb Yb Yb O O O O In", "tags": "00101011101100111000011000001111010101111000110011001100011111110000110021212221121112122211212111211121221221111212221222212111111222112222121211111111111111111111", "positions_angstrom": [[1.993, 1.491, 8.796], [4.124, 2.274, 7.4], [5.239, 7.846, 12.058], [9.264, 4.665, 5.875], [8.847, 9.145, 10.334], [5.684, 2.677, 5.368], [4.842, 9.741, 9.389], [1.482, 2.296, 12.013], [8.292, 1.063, 10.262], [8.797, 4.752, 7.43], [9.936, 7.222, 11.904], [8.449, 2.862, 12.23], [2.145, 7.383, 7.86], [10.11, 0.345, 8.552], [5.136, 4.213, 9.977], [0.804, 8.363, 9.973], [0.204, 2.083, 11.019], [0.971, 0.713, 7.789], [4.201, 2.12, 5.794], [4.209, 0.537, 5.432], [8.827, 8.846, 5.885], [3.113, 1.865, 11.886], [8.674, 10.357, 9.188], [0.707, 1.694, 6.506], [6.186, 9.282, 5.864], [2.077, 8.446, 6.627], [9.853, 7.606, 6.195], [4.667, 9.713, 6.252], [4.645, 1.556, 11.342], [6.424, 4.859, 16.106], [5.395, 3.011, 11.077], [3.68, 3.697, 9.438], [0.854, 7.152, 8.824], [9.104, 2.372, 10.804], [7.365, 2.613, 7.499], [1.695, 3.89, 12.239], [4.688, 10.034, 7.841], [4.06, 8.337, 9.736], [9.378, 5.022, 13.629], [0.895, 5.768, 9.592], [9.191, 7.438, 17.969], [10.065, 7.369, 7.821], [2.804, 2.816, 5.221], [7.881, 3.848, 8.416], [4.307, 0.625, 10.066], [6.102, 8.433, 15.211], [1.689, 9.894, 7.232], [1.978, 3.761, 7.498], [1.741, 6.416, 13.851], [4.911, 5.75, 10.448], [3.549, 8.567, 5.951], [7.71, 10.076, 7.888], [3.205, 9.388, 16.286], [8.286, 3.858, 13.543], [2.926, 2.761, 8.366], [8.186, 3.61, 5.202], [1.425, 3.113, 6.112], [6.312, 9.512, 9.95], [10.222, 8.626, 11.185], [10.553, 9.766, 12.278], [5.902, 5.289, 14.644], [6.96, 8.473, 16.53], [5.704, 0.71, 12.272], [4.312, 7.203, 10.857], [9.304, 6.249, 5.458], [7.235, 2.443, 5.876], [7.643, 9.903, 6.278], [7.726, 0.898, 5.586], [6.465, 4.383, 9.042], [1.248, 1.684, 13.494], [0.268, 4.088, 5.542], [0.856, 7.983, 5.643], [8.502, 5.571, 23.529], [9.689, 9.132, 19.984], [1.958, 3.818, 23.153], [2.728, 8.26, 17.374], [8.5, 2.072, 23.525], [0.486, 10.82, 21.768], [9.873, 9.069, 22.054], [1.854, 3.657, 18.681], [2.954, 6.901, 11.687], [0.484, 3.821, 21.766], [0.215, 5.879, 14.873], [8.422, 10.888, 18.014], [10.248, 5.309, 20.004], [3.209, 10.826, 21.57], [4.065, 5.5, 19.953], [1.959, 10.819, 23.155], [1.959, 7.318, 23.149], [7.209, 7.319, 23.157], [8.192, 2.801, 14.793], [0.647, 7.474, 17.567], [4.625, 9.071, 22.052], [1.907, 4.864, 20.042], [3.253, 9.071, 23.521], [10.388, 10.87, 18.847], [8.115, 7.707, 19.558], [5.035, 6.67, 17.794], [7.206, 3.818, 23.154], [0.326, 9.491, 17.508], [8.794, 3.993, 19.322], [4.567, 1.999, 16.548], [0.81, 2.07, 23.581], [0.945, 3.971, 14.983], [3.253, 5.568, 23.52], [9.872, 2.069, 22.054], [8.439, 2.078, 16.784], [6.062, 9.073, 23.582], [5.735, 3.818, 21.764], [7.315, 2.852, 18.497], [1.824, 6.662, 19.116], [10.465, 1.676, 17.153], [3.53, 10.854, 19.396], [3.211, 7.321, 21.566], [9.044, 10.789, 15.147], [5.737, 7.321, 21.767], [4.62, 2.068, 22.054], [0.812, 5.572, 23.579], [6.884, 9.149, 19.575], [8.46, 10.82, 21.57], [7.208, 10.819, 23.154], [9.871, 5.57, 22.054], [8.503, 9.069, 23.527], [5.9, 4.94, 18.015], [0.812, 9.067, 23.58], [3.726, 7.3, 19.072], [0.973, 3.419, 16.885], [9.568, 2.102, 19.941], [1.717, 0.86, 19.297], [2.657, 2.52, 16.164], [4.771, 2.245, 14.587], [8.459, 7.319, 21.571], [0.487, 7.319, 21.76], [6.061, 5.569, 23.578], [4.181, 9.059, 19.907], [6.002, 6.942, 14.509], [4.624, 5.569, 22.05], [6.059, 2.069, 23.58], [3.206, 3.815, 21.566], [3.252, 2.071, 23.529], [4.929, 1.613, 19.85], [8.457, 3.823, 21.57], [6.503, 1.32, 16.332], [5.739, 10.82, 21.761], [6.62, 9.495, 14.089], [4.65, 3.504, 17.735], [6.656, 1.235, 14.219], [2.841, 3.327, 14.165], [6.831, 9.263, 11.86], [10.298, 7.728, 15.6], [3.834, 10.617, 17.245], [9.398, 3.871, 17.414], [4.302, 5.124, 14.292], [8.877, 9.178, 16.485], [4.451, 8.692, 15.396], [7.433, 5.597, 19.285], [1.069, 5.858, 11.638], [7.121, 0.734, 19.696], [3.69, 7.136, 13.704], [8.863, 3.487, 9.661], [6.798, 4.559, 13.501], [2.166, 9.736, 15.134], [0.872, 5.636, 16.798], [0.408, 10.433, 14.216]]}, "run_times": ["melt and quench of 2 cells with the learned potential PET-MAD, 64 runs (164 atoms): 4,088 to 6,541 s each on 4 vCPUs (AMD EPYC).", "r²SCAN relaxation in VASP, 127 runs (164 atoms): 902 to 9,894 s each on 16 vCPUs (AMD EPYC, Intel Xeon).", "HSE06 single point in VASP, 4 runs (164 atoms): 1,234 to 2,274 s each on 16 vCPUs (AMD EPYC).", "r²SCAN relaxation in VASP, with no result as it passed its time limit: 24,004 s on 16 vCPUs (AMD EPYC)."]}